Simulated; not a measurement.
{"material": "amorphous Si₇₂Li₂₈ oxide", "nominal_atomic_percent": {"Li": 10.85, "O": 61.24, "Si": 27.91}, "how_its_cells_were_made": "The learned potential PET-MAD-S 1.6 cooled 6 melts of about 99 atoms (starting temperature 4000 to 4500 K) at 110 to 120 K/ps, with its pressure corrected to DFT's, to 45% of their starting temperature, and then to 300 K in a few ps. VASP, in r²SCAN+rVV10 without spin, then relaxed each glass's atoms and volume at 0 K. Springs kept the hot anions from pairing. So fast a quench leaves more disorder than a real glass has, and the composition may really crystallise or unmix.", "cell": "Number 3 of 6. One cell's values scatter about the glass's.", "atoms_in_the_cell": {"Li": 10, "O": 61, "Si": 28}, "structure": {"method": "A learned potential's quench, last relaxed in r²SCAN+rVV10 by our DFT code.", "cubic_cell_side_angstrom": 10.838, "positions_angstrom": {"Li": [[8.26, 9.24, 1.78], [10.71, 8.7, 0.4], [8.09, 7.19, 0.29], [0.91, 0.44, 9.52], [4.07, 0.67, 9.27], [5.68, 9.96, 3.21], [9.91, 2.57, 2.25], [2.55, 0.99, 7.51], [8.38, 4.12, 4.73], [9.01, 2.8, 7.61]], "O": [[4.04, 4.09, 4.91], [8.08, 1.31, 9.19], [5.03, 10.18, 1.18], [8.19, 6.44, 3.63], [9.98, 9.42, 7.02], [5.7, 3.79, 2.9], [4.17, 5.05, 1.23], [4.05, 8.68, 2.95], [5.89, 10.78, 9.61], [1.26, 2.17, 4.78], [7.06, 8.68, 0.21], [8.36, 4.21, 9.75], [9.92, 1.11, 5.95], [3.14, 8.59, 0.19], [1.69, 5.98, 1.28], [10.33, 5.52, 10.2], [0.87, 0.42, 7.73], [0.09, 10.19, 2.8], [9.46, 7.73, 1.6], [3.97, 10.64, 7.61], [0.39, 10.54, 0.28], [5.65, 2.03, 4.87], [0.05, 3.01, 9.71], [5.44, 8.31, 7.34], [9.38, 7.64, 8.94], [0.96, 7.67, 9.74], [10.45, 4.19, 1.33], [4.01, 5.5, 7.08], [3.48, 6.56, 4.56], [7.44, 0.36, 0.8], [3.54, 8.92, 5.63], [8.0, 7.78, 6.69], [6.48, 2.66, 10.71], [0.83, 10.11, 5.31], [6.78, 5.1, 0.79], [6.06, 7.3, 5.03], [7.82, 9.7, 8.39], [7.78, 3.1, 6.19], [9.05, 2.48, 0.54], [2.44, 1.62, 9.43], [1.67, 4.06, 2.98], [5.79, 6.5, 2.66], [1.69, 8.28, 3.75], [10.71, 5.97, 3.22], [5.38, 3.24, 7.22], [7.08, 8.84, 3.15], [6.56, 0.87, 7.08], [2.54, 10.49, 1.89], [3.16, 6.26, 9.94], [1.87, 3.83, 8.07], [0.23, 5.93, 7.73], [5.66, 4.75, 9.27], [3.03, 8.3, 8.28], [9.97, 8.26, 4.2], [3.49, 2.18, 3.28], [9.7, 3.02, 4.02], [6.52, 5.77, 7.1], [1.75, 5.11, 5.8], [1.04, 1.68, 2.15], [10.57, 3.58, 6.5], [2.33, 3.88, 10.7]], "Si": [[10.83, 10.72, 6.56], [2.85, 5.29, 0.37], [6.41, 2.32, 6.31], [10.66, 6.63, 9.13], [0.68, 5.06, 2.19], [5.37, 4.79, 7.67], [9.84, 3.92, 10.62], [10.52, 2.46, 5.24], [5.6, 5.1, 1.93], [9.58, 7.13, 3.09], [4.0, 9.12, 7.21], [1.69, 3.02, 9.48], [6.35, 10.07, 0.2], [0.88, 4.6, 7.05], [6.8, 7.35, 3.59], [2.6, 7.75, 9.72], [4.72, 3.01, 3.96], [7.05, 0.25, 8.47], [3.33, 5.34, 5.6], [3.64, 9.4, 1.51], [7.8, 1.7, 10.77], [1.88, 2.5, 3.31], [8.82, 8.63, 7.75], [3.2, 8.12, 4.28], [0.42, 9.22, 4.06], [6.46, 7.31, 6.58], [0.99, 0.11, 1.67], [6.81, 4.19, 10.27]]}}, "density": {"method": "The volume that VASP's r²SCAN+rVV10 gave after the learned potential's quench.", "known_error": "It was 4% from the measured density (root mean square) in 45 oxide glasses and dense films.", "g_per_cm3": 2.39}, "thermal_conductivity": {"method": "Calculated by the harmonic theory of Allen and Feldman, in r²SCAN+rVV10 without spin, by our plane-wave PAW DFT code. That relaxed the cell's atoms again at its volume, to 0.003 eV/Å, and found its force constants by perturbation theory, at 500 eV and Γ. They were interpolated to 4×4×4 wavevectors, with the long-ranged forces of the Born charges. A mode's diffusivity sums its couplings to the others by the heat flux, and we gave that sum's delta function a Gaussian's standard deviation of 1.5 meV, which is four spacings of the lower half of the modes. The modes have Bose–Einstein statistics, and the structure is frozen at every temperature. Anharmonicity, the long free paths of sound waves, any electrons' heat and a film's interfaces are left out.", "known_error": "It usually reads low, and it failed its check on films. For about 55 bulk oxide glasses at room temperature, it gave a median 0.8 of the measured value, and 0.65 to 1.1 for eight in ten. About a quarter of those were measured as diffusivities, which we multiplied by our own heat capacities. For 19 oxide and nitride films the median was 0.8 too, but that range was 0.5 to 1.6, and it predicted the changes between one laboratory's films no better than assuming none. In–Zn and In–Ga–Zn oxides read 0.45 to 0.75, and no oxide of Hf or Zr could be checked. Other temperatures are nearly unchecked, and the cold values can be much lower still, as Si₃N₄'s was at 100 K.", "cautions": ["Some of these results are doubtful; see the notes after them."], "at_300_k_w_per_m_k": 1.05, "along_x_y_and_z_at_300_k_w_per_m_k": [0.998, 0.964, 1.17], "by_temperature_w_per_m_k": {"100 K": 0.493, "150 K": 0.703, "200 K": 0.854, "250 K": 0.963, "300 K": 1.05, "400 K": 1.16, "500 K": 1.23, "600 K": 1.27}, "notes_on_the_results": {"cautions": ["In this cell, some interpolated modes away from Γ are imaginary, and are left out."]}}, "dielectric_response": {"method": "Perturbation theory in r²SCAN+rVV10 by our DFT code, on a shifted 2×2×2 mesh, with the ions' part from the harmonic modes at Γ. One soft mode can dominate that part in a cell.", "known_error": "These weren't themselves checked against measurements. In 356 oxide cells both constants were a median 2% above those of a method in VASP, whose static constant erred by about 25% against measured oxides. That one was 1.6 to 1.8 times too high for five of nine films with much La or Zr, and only 0.4 to 0.6 of the four highest measured constants, those of Nb₂O₅, SrTa₂O₆, LaLuO₃ and a bismuth borate.", "electronic_dielectric_constant": 2.32, "static_dielectric_constant": 8.26, "mean_born_charges_e": {"Li": 1.06, "O": -1.64, "Si": 3.21}}, "run_times": ["r²SCAN+rVV10 relaxation, perturbation theory with a field and Allen–Feldman sums in our DFT code (99 atoms): 406 s on 16 vCPUs (AMD EPYC)."]}